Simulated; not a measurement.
{"formula": "CsCuIF", "space_group": "P3m1", "property": "orbital make-up of the electronic states", "method": {"name": "r²SCAN+rVV10, with Löwdin's projections of the states", "program": "our DFT code", "known_error": "In our tests on 61 crystals, our DFT code and VASP agreed within 0.05 eV on a centre and 1 point on a share nine times in ten, but another choice of orbitals often changes a share by 10 to 60% of itself, and typically moves a centre by 0.1 eV, or by 0.3 for an early metal's d and 0.7 for a metal's p."}, "notes": ["Our DFT code projects the states on free atoms' orbitals, made orthogonal by Löwdin's method, and our own script averages over energy, so counts and shares are approximate.", "A shell's centre is the mean energy of the middle 80% of its filled states, over all its element's atoms, and its marks are the means around their 10% and 90% points. Its count includes its share of the bonds, so a formally empty shell has one too.", "What a shell has below the lowest energy that is counted, as in the 2s bands of N, O and F, is left out, so its count can be short.", "Energies are from the valence-band top, and states are counted down to −12 eV, or −17 for Cs 5p. A shell may have gaps between its marks, so its centre is a mean and needn't be a level. Weight in a distant band can pull a mark far out, and the centre too.", "The shares of the highest filled and the lowest empty state are means over any states that are degenerate with them. Those within 0.3 eV can differ, since a flatter band nearby can outweigh that state.", "The empty d shell of Cs isn't projected on, so the other atoms' shares take in part of that weight.", "These states are calculated without spin–orbit coupling, which would split Cs 5p and I 5p.", "The remaining notes are on the crystal's structure and ground state.", "r²SCAN binds monovalent Cu in halides too weakly against divalent Cu and the metal, by 0.3 to 0.5 eV for each Cu atom in our tests against measurement. So it makes the real CuCl, CuBr and CuI unstable, and halides with less Cu too stable.", "r²SCAN+rVV10 puts Cu's and Ag's filled d levels too high, so such a compound's gap is typically 1 to 2 eV too narrow, and can close."], "caution": "Some of these results are doubtful; see the notes after them.", "structure": {"cell": {"a": 4.435, "c": 6.644}, "sites": [["Cs", "1a", 0, 0, 0], ["Cu", "1b", "1/3", "2/3", 0.455], ["I", "1c", "2/3", "1/3", 0.5473], ["F", "1b", "1/3", "2/3", 0.1548]], "relaxed_in": "r²SCAN+rVV10", "starting_structure": "a calculated one from the Alexandria database"}, "values": {"filled_shells": {"Cs 5p": {"electrons_per_atom": 6.0, "centre_eV": -8.24, "lower_mark_eV": -8.5, "upper_mark_eV": -7.0}, "Cu 3d": {"electrons_per_atom": 9.9, "centre_eV": -1.04, "lower_mark_eV": -2.8, "upper_mark_eV": -0.4}, "I 5p": {"electrons_per_atom": 5.5, "centre_eV": -3.56, "lower_mark_eV": -4.9, "upper_mark_eV": -1.3}, "F 2p": {"electrons_per_atom": 5.8, "centre_eV": -4.26, "lower_mark_eV": -5.8, "upper_mark_eV": -2.8}}, "shares_within_0.3_eV_of_the_valence_band_top_percent": {"Cu 3d": 71, "I 5p": 22, "F 2p": 4, "the rest": 3}, "shares_within_0.3_eV_of_the_conduction_band_bottom_percent": {"I 5p": 4, "F 2p": 2, "Cu 3d": 1, "the rest": 94}, "shares_of_the_highest_filled_state_percent": {"Cu 3d": 65, "I 5p": 33, "F 2p": 1, "the rest": 1}, "shares_of_the_lowest_empty_state_percent": {"F 2p": 2, "I 5p": 1, "the rest": 97}}, "ground_state": {"method": "r²SCAN+rVV10", "program": "our DFT code", "energy_above_hull_meV_per_atom": 103, "magnetic_order": "none"}, "notes_on_the_results": {"notes": ["The highest energy at which Cs 5p holds most of the states is −7.96 eV, and the next band begins 2.55 eV above that.", "The rest of the states lies in shells that aren't named, such as most elements' outer s, or in no orbital, as between the atoms. At the conduction-band bottom it is so large that the named shells are a poor description. Most metals' empty p shells aren't projected on, so their neighbours' counts and shares take in part of that weight."]}, "run_times": {"this_property": ["Our DFT code, r²SCAN+rVV10 single point with density of states (4 atoms, 196 k-points, 2,025-point k-mesh for the density of states): 55 s on 4 vCPUs (Intel Xeon)."]}}